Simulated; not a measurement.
{"formula": "Rb5As2I2", "space_group": "Cmce", "property": "Bader charges", "method": {"name": "r²SCAN+rVV10, with Bader's analysis of the density", "program": "our DFT code", "known_error": "In our tests on over 100 crystals, our DFT code's and VASP's mean charges of an element differed by 0.01 e in the median, and by about 0.3 e at most, in perchlorates, where our DFT code's match a calculation with all the electrons."}, "notes": ["A Bader charge is not an oxidation state: in a salt it's usually smaller, and in an alloy it also counts how the atoms share the space.", "Our own script averages the atoms' charges, and gives any maximum of the density on a bond between two like atoms of a non-metal or metalloid to those atoms.", "Electrons between the atoms, as in an electride, count as an atom's unless the density has a maximum there.", "The values leave out spin–orbit coupling.", "The remaining notes are on the crystal's structure and ground state.", "r²SCAN+rVV10 can give a metal moments that are too large, or that the real one lacks, and can choose the wrong order."], "caution": "The crystal's structure or ground state is in some doubt; see the notes after the results.", "values": {"mean_charges_e": {"Rb": 0.76, "As": -1.08, "I": -0.82}, "mean_basin_volumes_Å3": {"Rb": 30.8, "As": 47.3, "I": 59.3}}, "structure": {"cell": {"a": 18.452, "b": 8.924, "c": 8.931}, "sites": [["Rb", "4a", 0, 0, 0], ["Rb", "16g", 0.131, 0.1776, 0.323], ["As", "8f", 0, 0.096, 0.596], ["I", "8d", 0.21, 0, 0]], "relaxed_in": "r²SCAN+rVV10", "starting_structure": "a calculated one from the Alexandria database"}, "ground_state": {"method": "r²SCAN+rVV10", "program": "our DFT code", "energy_above_hull_meV_per_atom": 14, "magnetic_order": "ferromagnetic", "kind_of_order_is_decided_in_this_method": false}, "notes_on_the_results": {"notes": ["The remaining notes are on the crystal's structure and ground state.", "The magnetic order is undecided, since the lowest states are too close to rank with confidence."]}, "run_times": {"this_property": ["Our DFT code, r²SCAN+rVV10 single point with Bader charges (18 atoms, 144 k-points, spin-polarised): 4.9 min on 16 vCPUs (Intel Xeon)."]}}